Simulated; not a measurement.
{"formula": "Sc2Rh5SnGe2", "space_group": "P4/mbm", "property": "plasma frequency and Fermi velocity", "method": {"name": "r²SCAN", "program": "The DFT code and BoltzTraP2 26.3.1", "known_error": "In our tests on 28 metals, its plasma frequencies missed the measured ones by 13% in the median and were mostly too high, most of all in the magnets Fe and FeSn, at 1.7 and 2.6 times the measured."}, "notes": ["BoltzTraP2 interpolated the bands from 453 irreducible k-points. The sums over the Fermi surface are at 300 K, without spin–orbit coupling. The plasma frequency is Drude's, unscreened. All electrons are taken to have one mean free path λ, which isn't calculated. Correlations that make electrons heavier are left out."], "values": {"plasma_frequency_eV": 3.8, "rms_fermi_velocity_1e5_m_per_s": 4.58, "resistivity_times_mean_free_path_1e-16_ohm_m2": 18.7, "lowest_plasma_frequency_eV": 1.89, "highest_plasma_frequency_eV": 6.03, "resistivity_times_mean_free_path_along_best_axis_1e-16_ohm_m2": 7.87, "resistivity_times_mean_free_path_along_worst_axis_1e-16_ohm_m2": 59.6}, "structure": {"cell": {"a": 9.458, "c": 3.603}, "sites": [["Sc", "4g", 0.1734, 0.6734, 0], ["Rh", "2c", 0, 0.5, 0.5], ["Rh", "8j", 0.0715, 0.2089, 0.5], ["Sn", "2a", 0, 0, 0], ["Ge", "4g", 0.3755, 0.8755, 0]], "relaxed_in": "r²SCAN", "starting_structure": "a calculated one from the Alexandria database"}, "ground_state": {"method": "r²SCAN", "program": "dft", "energy_above_hull_meV_per_atom": 65, "magnetic_order": "none"}, "notes_on_the_results": {"notes": ["The plasma frequency is 1.89 eV in the ab plane and 6.03 along c, with a root mean square of 3.80. On their own k-mesh, these sums have 0.43 states per eV and atom at the Fermi level.", "The resistivity times λ is 59.6 × 10⁻¹⁶ Ω m² in the ab plane and 7.87 along c, with a harmonic mean of 18.7."]}, "run_times": {"this_property": ["r²SCAN single point with band energies, 7 runs (20 atoms, 144 k-points): from 25 s (bands at 36 k-points) to 94 s (bands at 320 k-points) on 16 vCPUs, summing to 5.7 min.", "BoltzTraP2, band interpolation and Boltzmann transport, 4 runs (20 atoms, 12 bands): from 3 s (36 irreducible k-points) to 5 s (453 irreducible k-points) on 4 vCPUs (AMD EPYC), summing to 15 s.", "Together these used 92 vCPU-minutes."]}}